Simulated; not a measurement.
{"material": "amorphous Al₃O₃N", "defect": "N in place of O", "method": "These results are calculated by density functional theory, in the hybrid HSE06 unless a key names another functional. The film is modelled by 6 periodic cells, with no surface, which were chosen from 12 for a low energy and a wide gap. First the learned potential PET-MAD-S 1.6 quenched them from the melt at about 60 K/ps, with springs to keep hot anions from pairing. r²SCAN then aged each by keeping whichever of over 100 local disturbances lowered it, and r²SCAN+rVV10 relaxed it to zero stress. Plain r²SCAN then relaxed its atoms once more. Each site is a random O atom of a cell. The film only relaxes about the defect, and isn't melted or annealed with it, so an impurity that was there during growth may be bonded otherwise. Our plane-wave PAW DFT code relaxed each charge at fixed volume and spin, first in r²SCAN (500 eV) from distorted starts and from the neighbouring charges' structures, and then in HSE06 (450 eV) from the best of those, at the k-point (¼, ¼, ¼), with Γ too for the band edges. Spin–orbit coupling and zero-point motion are left out. Charged cells have Kumagai and Oba's correction, and vertical levels that of Gake et al., both in our own code, with the film's dielectric constants from perturbation theory in r²SCAN, at Γ in one to three of its cells.", "known_error": "In our tests, mostly on vacancies, H and main-group guests in oxides and nitrides, a site's thermodynamic level in HSE06 moved by 0.05 eV in VASP at the same structures (root mean square), by 0.2 in a cell four times as large, and by 0.2 with 60% more starts, which moved a mean of six sites by 0.1. Most hardly moved, and a few by 1 eV or more. Those starts moved HSE06's vertical levels by 0.4 eV, and formation energies in both HSE06 and r²SCAN by 0.2, apart from two sites in Si₃N₄. Where we compared them, HSE06's gaps of such cells lay from about 1.5 eV under measured ones (SiO₂ and AlN) to about 1 over (Nb₂O₅), so whether a level near an edge is in a real film's gap isn't settled.", "check_against_measurements": "We found no measured level of an identified defect in an amorphous nitride. In HSE06, eleven vertical levels in amorphous oxides were 0.9 eV from measured absorption, photoemission and detrapping energies (root mean square), which misses our bar of 0.6, though an absorption also has the attraction that these leave out. The error in a change was 1.2 eV, against 2.1 for predicting none. HSE06's thermodynamic levels in two silicate glasses failed against redox potentials in melts: under 80% of pairs were in order, and changes were worse than predicting none. A melt compensates each charge and these cells don't, and the errors follow the defect's charge, by about 1 eV for each unit.", "definitions": "A level is the Fermi level at which two relaxed charges are equal in energy, whatever barrier lies between them. A vertical level keeps the atoms of its first charge, and has no attraction between electron and hole. Each method's edges are its own highest filled and lowest empty levels of the same cell with nothing added. They can be tail states, and they and the film's own traps can lie on the miscoordinated atoms that a fast quench leaves. U is the level at which a charge gains an electron less that at which it loses one. It is given only at sites where every carrier is on or beside the defect, so its mean needn't be the difference of the mean levels. A carrier counts as spread if under about half of it lies in a sphere of 15 atoms' volume. So small a cell can't hold a shallow, hydrogen-like state. A state with no unpaired electron is spin-restricted. Each method has its own state of each charge, which is the lowest that it found, except that one with a spread carrier has to be 0.7 eV lower to count, and one with a carrier trapped elsewhere 0.5 eV. Charges that weren't tried can be lower, as the film itself can trap further carriers. A bond is any contact within 0.45 Å of the covalent radii's sum that no third atom bridges at over 80°. Formation energies have the Fermi level at the method's own valence edge, and exchange atoms with N₂ molecules and O₂ molecules. They leave out what the glass itself gained, where undoing the defect shows a gain. An atom's spin or share is that in its Voronoi cell.", "charges_tried": ["+1", "0", "−1"], "site": "6 of 6", "place_angstrom": [3.01, 7.87, 3.92], "bonds_of_the_O_that_was_there_in_r2scan": "Al at 1.76, Al at 1.78, Al at 1.85 Å", "the_host_cells_atoms_by_number_of_bonds_in_r2scan": {"Al": {"4": 30, "5": 16, "6": 2}, "N": {"3": 3, "4": 13}, "O": {"3": 41, "4": 7}}, "structure_before_relaxing_made_from_the_r2scan_host": {"lattice_angstrom": [[10.571, -0.073, -0.04], [-0.075, 10.86, 0.079], [-0.041, 0.079, 10.579]], "positions_angstrom": {"Al1": [8.94, 5.71, 9.36], "Al2": [2.01, 1.91, 4.9], "Al3": [0.2, 10.23, 4.51], "Al4": [6.07, 4.54, 8.64], "Al5": [5.34, 1.67, 9.8], "Al6": [-0.13, 4.74, 6.77], "Al7": [8.74, 5.24, 4.25], "Al8": [7.99, 3.13, 10.71], "Al9": [10.03, 6.71, 1.65], "Al10": [9.63, 2.26, 4.95], "Al11": [1.57, 8.31, 3.0], "Al12": [0.08, 1.65, 10.36], "Al13": [0.91, 4.6, 4.06], "Al14": [5.03, 9.9, 1.09], "Al15": [8.02, 10.0, 6.24], "Al16": [2.28, 0.01, 1.42], "Al17": [7.71, 8.81, 0.85], "Al18": [6.19, 1.69, 6.81], "Al19": [2.73, 2.69, -0.15], "Al20": [0.58, 1.85, 7.75], "Al21": [6.01, 4.5, 5.49], "Al22": [3.66, 4.23, 3.68], "Al23": [4.29, 7.11, 2.81], "Al24": [0.39, 4.37, 10.06], "Al25": [3.97, 7.96, 8.19], "Al26": [6.89, 2.9, 3.47], "Al27": [0.96, 7.15, 8.51], "Al28": [0.68, 9.63, 7.32], "Al29": [5.46, 6.88, 0.22], "Al30": [6.91, 6.31, 2.73], "Al31": [8.07, 0.53, 8.9], "Al32": [3.58, 2.64, 7.57], "Al33": [5.37, 4.1, 1.15], "Al34": [3.34, 5.34, 9.46], "Al35": [7.77, 6.62, 6.83], "Al36": [6.03, 8.68, 5.1], "Al37": [4.52, 1.37, 3.05], "Al38": [3.59, 10.78, 6.03], "Al39": [0.26, 7.02, 5.55], "Al40": [7.05, 8.45, 8.53], "Al41": [7.52, 11.0, 3.33], "Al42": [3.05, -0.09, 9.0], "Al43": [10.13, 9.89, 1.95], "Al44": [3.09, 5.43, 6.42], "Al45": [9.74, 9.33, 10.04], "Al46": [2.92, 8.38, 5.62], "Al47": [2.58, 8.2, 10.83], "Al48": [1.9, 5.64, 1.59], "N49": [0.14, 8.69, 8.81], "N50": [0.01, 5.43, 8.49], "N51": [9.47, 8.42, 1.13], "N52": [4.31, 8.11, 1.16], "N53": [7.45, 0.49, 7.2], "N54": [2.71, 7.12, 9.28], "N55": [7.9, 9.62, 9.66], "N56": [7.01, 4.77, 4.01], "N57": [1.32, 5.42, 5.65], "N58": [7.09, 8.33, 6.63], "N59": [5.13, 5.26, 10.09], "N60": [9.25, 6.0, 5.9], "N61": [1.43, 7.4, 1.42], "N62": [3.48, 4.44, 7.88], "N63": [2.2, 4.49, 0.18], "N64": [1.21, 10.09, 2.79], "O65": [1.08, 2.79, 9.23], "O66": [9.74, 1.16, 8.77], "O67": [9.87, 5.59, 0.27], "O68": [1.92, 9.99, 5.71], "O69": [6.73, 9.95, 1.81], "O70": [4.72, 3.17, 2.85], "O71": [8.3, 1.82, 3.95], "O72": [3.13, 5.62, 2.83], "O73": [9.85, 9.91, 6.1], "O74": [6.52, 5.28, 7.01], "O75": [3.47, 1.07, 4.45], "O76": [7.2, 1.65, 10.07], "O77": [4.47, 1.2, 6.82], "O78": [6.24, 2.77, 5.45], "O79": [7.74, 4.36, 9.42], "O80": [10.08, 2.88, 6.63], "O81": [7.02, 7.21, 0.99], "O82": [1.45, 0.26, 8.03], "O83": [3.75, 7.12, 6.61], "O84": [4.87, 10.8, 10.08], "O85": [4.46, 9.4, 5.41], "O86": [5.84, 7.48, 3.78], "O87": [4.27, 4.78, 5.21], "O88": [4.53, 2.68, 0.38], "O89": [7.04, 3.47, 1.54], "O90": [7.08, 10.03, 4.72], "O91": [3.51, 9.62, 7.82], "O92": [5.48, 7.89, 9.13], "O93": [0.49, 5.39, 2.6], "O94": [2.13, 3.34, 3.87], "O95": [10.22, -0.06, 0.38], "O96": [9.8, 2.95, 0.26], "O97": [0.29, 8.17, 4.24], "O98": [2.08, 2.31, 6.61], "O99": [2.36, 9.97, 10.57], "O100": [8.01, 6.91, 8.58], "O101": [8.71, 6.39, 2.9], "O102": [9.22, 10.39, 3.33], "O103": [3.4, 1.7, 9.1], "O104": [0.41, 1.23, 4.7], "O105": [5.68, 2.77, 8.27], "O106": [5.38, 5.71, 2.01], "O107": [9.87, 3.87, 4.27], "O108": [1.27, 7.86, 6.74], "O109": [6.21, 1.24, 3.05], "O110": [3.98, 0.13, 1.93], "O111": [1.74, 1.57, 0.8], "N112": [3.01, 7.87, 3.92]}}, "gap_in_hse06_ev": 3.96, "gap_in_r2scan_ev": 3.12, "levels": [{"charges": "+1/0", "above_valence_edge_in_hse06_ev": 0.48, "below_conduction_edge_in_hse06_ev": 3.49, "above_valence_edge_in_r2scan_ev": -0.11, "notes_on_hse06": ["Here a carrier lies mainly on the film's atoms beyond the defect's first neighbours at charge +1, in a trap that the film has anyway or that the defect made."]}, {"charges": "0/−1", "above_valence_edge_in_hse06_ev": 1.3, "below_conduction_edge_in_hse06_ev": 2.66, "above_valence_edge_in_r2scan_ev": 0.74}], "vertical_levels": [{"from_charge": "0", "to_charge": "−1", "above_valence_edge_in_hse06_ev": 2.65, "below_conduction_edge_in_hse06_ev": 1.32}, {"from_charge": "−1", "to_charge": "0", "above_valence_edge_in_hse06_ev": 0.04, "below_conduction_edge_in_hse06_ev": 3.92}], "states_in_hse06": [{"charge": "+1", "unpaired_electrons": 2, "carriers": "some trapped elsewhere in the film", "lowest_of_the_charges_tried_at_fermi_levels": "below 0.48 eV", "formation_energy_in_hse06_ev": 4.7, "formation_energy_in_r2scan_ev": 5.23, "correction_included_in_hse06_ev": 0.21, "bonds_of_the_added_N": "Al at 1.84, Al at 1.85, Al at 1.89 Å", "atoms_with_most_spin": [{"atom": "N49", "spin": 0.86, "from_the_added_atom_angstrom": 5.7, "bonds": "Al at 1.81, Al at 1.89, Al at 1.96 Å"}, {"atom": "N112", "spin": 0.84}], "other_minima": [{"uncorrected_energy_over_this_in_hse06_ev": 0.87, "unpaired_electrons": 0, "carriers": "on or beside the defect"}], "unpaired_electrons_tried_in_either_method": [0, 2], "starts": {"HSE06": 3, "r²SCAN": 12}, "largest_force_ev_per_angstrom": 0.032}, {"charge": "0", "unpaired_electrons": 1, "carriers": "on or beside the defect", "lowest_of_the_charges_tried_at_fermi_levels": "above 0.48 eV and below 1.30 eV", "formation_energy_in_hse06_ev": 5.18, "formation_energy_in_r2scan_ev": 5.12, "bonds_of_the_added_N": "Al at 1.84, Al at 1.86, Al at 1.89 Å", "atoms_with_most_spin": [{"atom": "N112", "spin": 0.84}], "unpaired_electrons_tried_in_either_method": [1], "starts": {"HSE06": 1, "r²SCAN": 11}, "largest_force_ev_per_angstrom": 0.02}, {"charge": "−1", "unpaired_electrons": 0, "lowest_of_the_charges_tried_at_fermi_levels": "above 1.30 eV", "formation_energy_in_hse06_ev": 6.48, "formation_energy_in_r2scan_ev": 5.86, "correction_included_in_hse06_ev": 0.21, "bonds_of_the_added_N": "Al at 1.75, Al at 1.76, Al at 1.81 Å", "unpaired_electrons_tried_in_either_method": [0], "starts": {"HSE06": 1, "r²SCAN": 6}, "largest_force_ev_per_angstrom": 0.016, "relaxed_positions_of_atoms_that_moved_over_0.15_angstrom": {"O72": [3.19, 5.47, 2.67], "N112": [3.0, 7.72, 3.95]}}]}